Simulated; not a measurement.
{"formula": "TiMnRuGe", "space_group": "I-4m2", "property": "electric field gradients and quadrupole couplings", "method": {"name": "r²SCAN", "program": "dft", "known_error": "In our tests on 74 crystals, none a known magnet or with a U, 83 quadrupole couplings lay typically 10% from the measured ones, but small ones can be far off, and in four salts with nearly degenerate d orbitals Fe's Mössbauer splittings were mostly 1.6 to 3 times too large."}, "notes": ["The gradients are for atoms at rest. Vzz is the tensor's principal value of largest size. A coupling is the size of eQVzz/h, for the isotope's tabulated quadrupole moment Q (Stone, IAEA, INDC(NDS)-0833, 2021).", "The gradients are those of the magnetic state, whose order, uneven filling of the orbitals or slight distortion can give a site a gradient or an asymmetry that the structure's symmetry forbids. Where it makes a site's atoms differ, the largest is given. An NQR line leaves out the hyperfine field of that order, which would split it.", "The remaining notes are on the crystal's structure and ground state.", "r²SCAN can give a metal moments that are too large, or that the real one lacks, and can choose the wrong order."], "caution": "Some of these results are doubtful; see the notes after them.", "values": {"sites": {"Ti": {"Vzz_1e21_V_per_m2": -0.84, "asymmetry": 0.0, "isotope": "49Ti", "quadrupole_coupling_size_MHz": 5.02, "highest_NQR_line_MHz": 1.08}, "Mn": {"Vzz_1e21_V_per_m2": 3.05, "asymmetry": 0.0, "Vzz_axis": "along c", "isotope": "55Mn", "quadrupole_coupling_size_MHz": 24.3, "highest_NQR_line_MHz": 7.29}, "Ru": {"Vzz_1e21_V_per_m2": 4.54, "asymmetry": 0.0, "isotope": "101Ru", "quadrupole_coupling_size_MHz": 50.5, "highest_NQR_line_MHz": 15.1}, "Ge": {"Vzz_1e21_V_per_m2": 3.91, "asymmetry": 0.0, "isotope": "73Ge", "quadrupole_coupling_size_MHz": 18.5, "highest_NQR_line_MHz": 3.09}}}, "structure": {"cell": {"a": 4.039, "c": 6.879}, "sites": [["Ti", "2a", 0, 0, 0], ["Mn", "2c", 0, 0.5, 0.25], ["Ru", "2d", 0, 0.5, 0.75], ["Ge", "2b", 0, 0, 0.5]], "relaxed_in": "r²SCAN", "starting_structure": "a calculated one from the Open Quantum Materials Database"}, "ground_state": {"method": "r²SCAN", "program": "dft", "energy_above_hull_meV_per_atom": 150, "magnetic_order": "antiferromagnetic"}, "notes_on_the_results": {"notes": ["By Löwdin's projections, Mn's d orbitals hold 5.73 electrons, and dxy + dx²−y² − (dxz + dyz)/2 − dz² is −0.06, with z along the axis of Vzz. These counts move charge from anions to cations, so they compare only between sites with like neighbours, and to about 0.03 electron. A positive imbalance makes Vzz more positive, but uneven p orbitals, which aren't counted, often outweigh it.", "At Ti, Ru and Ge, a coarser mesh of k-points may change the gradient by up to a quarter, or by 0.04 × 10²¹ V/m² where it is small.", "The remaining notes are on the crystal's structure and ground state.", "The crystal's relaxation began in space group F-43m with 4 atoms in the primitive cell, and didn't keep that symmetry."]}, "run_times": {"this_property": ["r²SCAN single point with electric field gradients, 2 runs (8 atoms, spin-polarised): 56 s (1,690 k-points) and 1.8 min (3,468 k-points) on 16 vCPUs (AMD EPYC).", "r²SCAN single point (8 atoms, 720 k-points, spin-polarised): 2.0 min on 4 vCPUs (AMD EPYC).", "Together these used 52 vCPU-minutes."]}}